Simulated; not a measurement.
{"formula": "K2PdTe2", "space_group": "Immm", "property": "relaxed structure and formation energy", "method": {"name": "r²SCAN+rVV10", "program": "dft"}, "notes": ["A learned potential took the relaxation's first steps, and DFT finished it. No distortion of lower symmetry was looked for, except any that an order of spins or orbitals brings, so the crystal may be unstable against one.", "The values with spin–orbit coupling rest on a further run, with no atom moved. All the others leave it out.", "The hull is built from a list of measured and predicted phases of these elements, in the same method. Most of those were relaxed by a learned potential and then loosely by DFT, which in a few left the potential's cell as it was.", "In our tests the cohesive energies of 22 transition metals missed by 0.4 eV per atom on average, and a compound carries its elements' errors in proportion.", "The formation energy is relative to bcc K, fcc Pd (ferromagnetic in r²SCAN+rVV10, unlike the real metal; the moments lower that metal by about 10 meV per Pd atom) and trigonal Te.", "The relaxed crystal is itself among the listed phases, one from the Materials Project.", "Without spin–orbit coupling, a narrow gap in r²SCAN+rVV10 of a compound of Sb, Te, Hg or Tl can be too wide as well as too narrow.", "With spin–orbit coupling a gap in r²SCAN+rVV10 is usually too narrow, so it needn't be nearer the real one than the gap without."], "caution": "Some of these results are doubtful; see the notes after them.", "values": {"formation_energy_eV_per_atom": -0.928, "energy_above_hull_meV_per_atom": 0, "cohesive_energy_eV_per_atom": 3.19, "band_gap_eV": 0.63, "gap_is_direct": false, "least_direct_gap_eV": 1.32, "density_g_per_cm3": 4.58, "volume_Å3_per_atom": 31.91, "magnetic_order": "none", "formation_energy_with_spin_orbit_eV_per_atom": -0.921, "band_gap_with_spin_orbit_eV": 0.52, "least_direct_gap_with_spin_orbit_eV": 1.26, "dimensions_of_bonding": 3, "is_polar": false, "nearest_neighbours_Å": {"Pd–Te": 2.66, "K–Te": 3.5}, "neighbours": {"K": "6 Te (2 at 3.50 and 4 at 3.59 Å)", "Pd": "4 Te at 2.66 Å [PdTe₄ square, angles 83 to 97°]", "Te": "2 Pd at 2.66 Å (97° apart) and 6 K (2 at 3.50 and 4 at 3.59 Å)"}, "shortest_distances_of_other_pairs_Å": {"K–Pd": 3.63, "K–K": 4.0, "Pd–Pd": 4.0}, "lowest_mixture_of_other_formulas": [{"formula": "K5Te3", "space_group": "I4/m", "share_of_atoms": 0.533, "formation_energy_eV_per_atom": -1.177, "structure_is_from": "the Materials Project"}, {"formula": "K2Pd3Te4", "space_group": "Fddd", "share_of_atoms": 0.3, "formation_energy_eV_per_atom": -0.679, "structure_is_by_analogy": true}, {"formula": "Pd3Te2", "space_group": "R32", "share_of_atoms": 0.167, "formation_energy_eV_per_atom": -0.389, "structure_is_from": "OQMD"}], "energy_above_that_mixture_meV_per_atom": -32}, "structure": {"cell": {"a": 3.995, "b": 7.862, "c": 10.16}, "sites": [["K", "4i", 0, 0, 0.2986], ["Pd", "2b", 0, 0.5, 0.5], ["Te", "4g", 0, 0.2231, 0]], "relaxed_in": "r²SCAN+rVV10", "before_relaxation": {"source": "a calculated one from the Materials Project", "space_group": "Immm", "cell": {"a": 4.013, "b": 7.954, "c": 10.302}, "sites": [["K", "4i", 0, 0, 0.2991], ["Pd", "2b", 0, 0.5, 0.5], ["Te", "4g", 0, 0.2208, 0]]}}, "notes_on_the_results": {"notes": ["With a gap as narrow as this crystal's, r²SCAN+rVV10 can put the wrong valley lowest, as it does in Ge.", "Through its 4 Te, Pd shares edges with 2 Pd. That count leaves out K.", "Learned potentials relaxed some other structures of this formula and put them higher, and DFT didn't calculate them, so one may still be lower.", "No moments survive from a start with parallel spins.", "The band gap is indirect, from Γ to a point near k = (0.26, 0.5, 0). The least direct gap lies at a point near k = (0.26, 0.52, 0). Here k is in the reciprocal axes of the conventional cell."], "on_the_method": {"known_error": "On compounds with a large volume per atom in our tests, it missed measured formation enthalpies by 0.06 eV per atom and volumes by 1.7% on average. Its competing phases and elements may have used any of our builds. Put on one zero, their energies agreed within 0.13 meV per atom in nine of ten, but about one magnetic run in fifty ended in another state."}}, "run_times": {"relaxation_and_ground_state": ["r²SCAN+rVV10 single point, 3 runs (5 atoms): from 7 s (80 k-points) to 15 s (288 k-points) on 4 vCPUs (Intel Xeon), summing to 34 s.", "r²SCAN+rVV10 relaxation (5 atoms, 72 k-points, 6 steps): 12 s on 4 vCPUs (Intel Xeon).", "r²SCAN+rVV10 single point with band energies, 3 runs (5 atoms, 135 k-points): from 6 s (bands at 10 k-points) to 24 s (bands at 162 k-points) on 4 vCPUs, summing to 39 s.", "r²SCAN+rVV10+SOC single point with band energies, 2 runs (5 atoms, 80 k-points): 4 s (bands at 13 k-points) and 8 s (with a search for the band edges over many further k-points) on 16 vCPUs.", "Together these used 8.9 vCPU-minutes."]}}